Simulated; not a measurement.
{"formula": "Ni11Ge2Se4", "space_group": "P4mm", "property": "relaxed structure and formation energy", "method": {"name": "r²SCAN+rVV10", "program": "dft", "known_error": "On layered crystals in our tests, it missed measured formation enthalpies by 0.08 eV per atom and volumes by 1.9% on average. Its competing phases and elements may have used any of our builds. Put on one zero, their energies agreed within 0.13 meV per atom in nine of ten, but about one magnetic run in fifty ended in another state."}, "notes": ["A learned potential took the relaxation's first steps, and DFT finished it. No distortion of lower symmetry was looked for, except any that an order of spins or orbitals brings, so the crystal may be unstable against one.", "The hull is built from a list of measured and predicted phases of these elements, in the same method. Most of those were relaxed by a learned potential and then loosely by DFT, which in a few left the potential's cell as it was.", "In our tests the cohesive energies of 22 transition metals missed by 0.4 eV per atom on average, and a compound carries its elements' errors in proportion.", "The states at the Fermi level are averaged over about 0.1 eV.", "A label such as Ni1 counts that element's sites, in the structure's order.", "The formation energy is relative to ferromagnetic fcc Ni, diamond Ge and trigonal Se.", "Our list of phases has no other structure of this formula, so none was compared."], "caution": "Some of these results are doubtful; see the notes after them.", "values": {"formation_energy_eV_per_atom": -0.287, "energy_above_hull_meV_per_atom": 24, "cohesive_energy_eV_per_atom": 4.58, "band_gap_eV": 0.0, "states_at_fermi_level_per_eV_per_atom": 0.45, "unenhanced_sommerfeld_coefficient_mJ_per_K2_per_mol_of_atoms": 1.06, "density_g_per_cm3": 7.96, "volume_Å3_per_atom": 13.59, "magnetic_order": "ferrimagnetic", "kind_of_order_is_decided_in_this_method": false, "net_moment_μB_per_formula_unit": 0.04, "dimensions_of_bonding": 2, "is_polar": true, "nearest_neighbours_Å": {"Ni–Se": 2.27, "Ni–Ge": 2.47, "Ni–Ni": 2.48}, "neighbours": {"Ni1 and Ni3": "8 Ni at 2.48 to 2.49 Å and 4 Ge at 2.53 Å [cuboctahedron]", "Ni2": "5 Se (1 at 2.27 and 4 at 2.54 Å) and 4 Ni at 2.63 Å", "Ni4, Ni6 and Ni7": "2 Se at 2.31 to 2.32 Å, 6 Ni at 2.48 to 2.53 Å and 2 Ge at 2.48 to 2.50 Å", "Ni5": "2 Se at 2.41 Å, 2 Ge at 2.47 Å and 8 Ni (2 at 2.49, 4 at 2.53 and 2 at 2.63 Å)", "Ge1 and Ge2": "12 Ni at 2.47 to 2.53 Å [cuboctahedron]", "Se1": "5 Ni (1 at 2.27 and 4 at 2.31 Å)", "Se2 and Se4": "4 Ni at 2.31 to 2.32 Å", "Se3": "8 Ni (4 at 2.41 and 4 at 2.54 Å)"}, "shortest_distances_of_other_pairs_Å": {"Ge–Ge": 3.57}, "lowest_mixture_of_other_formulas": [{"formula": "Ni5GeSe2", "space_group": "I4/mmm", "share_of_atoms": 0.941, "formation_energy_eV_per_atom": -0.33, "structure_is_from": "OQMD"}, {"formula": "Ni", "share_of_atoms": 0.059}], "energy_above_that_mixture_meV_per_atom": 24}, "structure": {"cell": {"a": 3.572, "c": 18.1}, "sites": [["Ni", "1a", 0, 0, 0], ["Ni", "1a", 0, 0, 0.302], ["Ni", "1b", 0.5, 0.5, 0.5043], ["Ni", "2c", 0.5, 0, 0.0956], ["Ni", "2c", 0.5, 0, 0.4084], ["Ni", "2c", 0.5, 0, 0.5996], ["Ni", "2c", 0.5, 0, 0.9046], ["Ge", "1a", 0, 0, 0.503], ["Ge", "1b", 0.5, 0.5, 1], ["Se", "1a", 0, 0, 0.1765], ["Se", "1a", 0, 0, 0.8231], ["Se", "1b", 0.5, 0.5, 0.3191], ["Se", "1b", 0.5, 0.5, 0.681]], "relaxed_in": "r²SCAN+rVV10", "before_relaxation": {"source": "a calculated one from the Materials Project", "space_group": "P4mm", "cell": {"a": 3.618, "c": 18.414}, "sites": [["Ni", "1a", 0, 0, 0], ["Ni", "1a", 0, 0, 0.3009], ["Ni", "1b", 0.5, 0.5, 0.5012], ["Ni", "2c", 0.5, 0, 0.0964], ["Ni", "2c", 0.5, 0, 0.406], ["Ni", "2c", 0.5, 0, 0.5967], ["Ni", "2c", 0.5, 0, 0.904], ["Ge", "1a", 0, 0, 0.5003], ["Ge", "1b", 0.5, 0.5, 0.9999], ["Se", "1a", 0, 0, 0.1766], ["Se", "1a", 0, 0, 0.8234], ["Se", "1b", 0.5, 0.5, 0.3176], ["Se", "1b", 0.5, 0.5, 0.6773]]}}, "notes_on_the_results": {"notes": ["Through their 2 to 5 Se, Ni2 and Ni4 to Ni7 each share edges with 0 to 8 Ni, and corners with 6 to 16 Ni (Ni–Se–Ni 63 to 166°). That count leaves out Ge.", "The strongest bonds, judged by their lengths, form layers, and the shortest contact between those is Se–Se at 3.61 Å.", "The magnetic order is undecided, since the lowest states are too close to rank with confidence. DFT often gives a metal weak moments that the real one lacks, so this one's may not be real."]}, "run_times": {"relaxation_and_ground_state": ["r²SCAN+rVV10 single point, 16 runs: from 36 s (17 atoms, 256 k-points, spin-polarised, light settings) to 12 min (34 atoms, 128 k-points, spin-polarised, light settings) on 4 vCPUs, summing to 72 min.", "r²SCAN+rVV10 relaxation, 2 runs (17 atoms, spin-polarised): 7 s (162 k-points, 5 steps) and 7 s (392 k-points, 3 steps) on one H100 GPU.", "r²SCAN+rVV10 relaxation, 2 runs (spin-polarised, 4 steps): 62 s (17 atoms, 392 k-points) and 2.9 min (34 atoms, 196 k-points) on 16 vCPUs.", "r²SCAN+rVV10 single point with band energies (17 atoms, 392 k-points, bands at 124 k-points, spin-polarised): 2.7 min on 4 vCPUs (Intel Xeon 6975P-C).", "Together these used 6.0 vCPU-hours and 13 s of an H100."]}}